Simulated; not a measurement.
{"formula": "NaTl2InBr6", "space_group": "R-3", "property": "spin–orbit splittings at the band edges", "method": {"name": "r²SCAN with spin–orbit coupling", "program": "dft", "known_error": "In our tests on 11 semiconductors with no atom heavier than tellurium, r²SCAN's split-off energies were typically 5% under the measured ones (in Carrier and Wei, arXiv:cond-mat/0403409), while its gaps are usually too narrow, and its spin splittings have had only one test against measurement (Sakano et al., arXiv:1205.3005)."}, "notes": ["The bands, and so the gap, were made self-consistent with spin–orbit coupling, with no atom moved.", "The crystal has an inversion, which with time reversal keeps every level twofold, so no band's spins are split.", "Coordinates of k are in the reciprocal axes of the conventional cell.", "The remaining notes are on the crystal's structure and ground state.", "Without spin–orbit coupling, the gap in r²SCAN+rVV10 of a halide of Tl or Pb is typically about 10% too narrow."], "values": {"r²SCAN_gap_without_the_coupling_eV": 2.79, "r²SCAN_gap_with_the_coupling_eV": 2.76, "valence_top_at": "near k = (0.21, −0.17, 1)", "conduction_bottom_at": "Γ", "valence_spin_splitting_meV": 0, "valence_spin_splitting_coefficient_α_eV_Å": 0, "conduction_spin_splitting_meV": 0, "conduction_spin_splitting_coefficient_α_eV_Å": 0}, "structure": {"cell": {"a": 7.831, "c": 17.81}, "sites": [["Na", "3a", 0, 0, 0], ["Tl", "6c", 0, 0, 0.2585], ["In", "3b", 0, 0, 0.5], ["Br", "18f", 0.0229, 0.4322, 0.2524]], "relaxed_in": "r²SCAN+rVV10", "starting_structure": "a calculated one from the Alexandria database"}, "ground_state": {"method": "r²SCAN+rVV10", "program": "dft", "energy_above_hull_meV_per_atom": 23, "magnetic_order": "none"}, "notes_on_the_results": {"notes": ["Without the coupling, neither edge is a threefold level that lies clear of the other bands, so no split-off energy is given.", "The remaining notes are on the crystal's structure and ground state.", "The crystal's relaxation began in space group R3 with 10 atoms in the primitive cell, and ended within 0.03 Å of the higher symmetry of space group R-3."]}, "run_times": {"this_property": ["r²SCAN single point, 2 runs (10 atoms): 10 s (3×3×3 k-mesh) and 23 s (5×5×5 k-mesh) on 4 vCPUs (Intel Xeon).", "r²SCAN single point with band energies, 3 runs (10 atoms, 3×3×3 k-mesh): from 16 s (bands at 15 k-points) to 29 s (bands at 47 k-points) on 4 vCPUs (Intel Xeon), summing to 64 s.", "r²SCAN+SOC single point with band energies (10 atoms, 3×3×3 k-mesh, with a search for the band edges over many further k-points): 10 s on 16 vCPUs (AMD EPYC).", "Together these used 9.1 vCPU-minutes."]}}